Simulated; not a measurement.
{"formula": "V3As2O9", "space_group": "P4bm", "property": "electric field gradients and quadrupole couplings", "method": {"name": "r²SCAN+U+rVV10 (U = 1 eV on V)", "program": "dft", "known_error": "In our tests on 74 crystals, none a known magnet or with a U, 83 quadrupole couplings lay typically 10% from the measured ones, but small ones can be far off, and in four salts with nearly degenerate d orbitals Fe's Mössbauer splittings were mostly 1.6 to 3 times too large."}, "notes": ["The gradients are for atoms at rest. Vzz is the tensor's principal value of largest size. A coupling is the size of eQVzz/h, for the isotope's tabulated quadrupole moment Q (Stone, IAEA, INDC(NDS)-0833, 2021). A site's number counts its element's sites in the structure's order.", "The gradients are those of the magnetic state, whose order, uneven filling of the orbitals or slight distortion can give a site a gradient or an asymmetry that the structure's symmetry forbids. Where it makes a site's atoms differ, the largest is given. An NQR line leaves out the hyperfine field of that order, which would split it.", "The remaining notes are on the crystal's structure and ground state.", "r²SCAN+U+rVV10 can choose the wrong magnetic order, or give one to a crystal that really has none.", "A U can give moments to a compound with one d electron that really has none, as it does the metal SrVO₃, and VO₂, whose ions really pair."], "caution": "Some of these results are doubtful; see the notes after them.", "structure": {"cell": {"a": 9.048, "c": 4.178}, "sites": [["V", "2a", 0, 0, 0], ["V", "4c", 0.1136, 0.6136, 0.061], ["As", "4c", 0.298, 0.798, 0.6941], ["O", "2a", 0, 0, 0.3847], ["O", "4c", 0.1182, 0.6182, 0.4488], ["O", "4c", 0.4031, 0.9031, 0.9775], ["O", "8d", 0.1245, 0.8207, 0.9101]], "relaxed_in": "r²SCAN+U+rVV10 (U = 1 eV on V)", "starting_structure": "a calculated one from the Materials Project"}, "values": {"sites": {"V1": {"Vzz_1e21_V_per_m2": 6.69, "asymmetry": 0.01, "isotope": "51V", "quadrupole_coupling_size_MHz": 8.41, "highest_NQR_line_MHz": 1.8}, "V2": {"Vzz_1e21_V_per_m2": 7.83, "asymmetry": 0.28, "isotope": "51V", "quadrupole_coupling_size_MHz": 9.84, "highest_NQR_line_MHz": 2.09}, "As": {"Vzz_1e21_V_per_m2": -27.9, "asymmetry": 0.07, "Vzz_axis": "at 59° to its shortest bond (to O)", "isotope": "75As", "quadrupole_coupling_size_MHz": 210, "highest_NQR_line_MHz": 105}, "O1": {"Vzz_1e21_V_per_m2": -0.21, "asymmetry": 0.15, "isotope": "17O", "quadrupole_coupling_size_MHz": 0.13, "highest_NQR_line_MHz": 0.039}, "O2": {"Vzz_1e21_V_per_m2": 0.4, "asymmetry": 0.15, "isotope": "17O", "quadrupole_coupling_size_MHz": 0.245, "highest_NQR_line_MHz": 0.073}, "O3": {"Vzz_1e21_V_per_m2": 7.83, "asymmetry": 0.91, "isotope": "17O", "quadrupole_coupling_size_MHz": 4.85, "highest_NQR_line_MHz": 1.3}, "O4": {"Vzz_1e21_V_per_m2": -9.02, "asymmetry": 0.91, "isotope": "17O", "quadrupole_coupling_size_MHz": 5.58, "highest_NQR_line_MHz": 1.5}}}, "ground_state": {"method": "r²SCAN+U+rVV10", "program": "dft", "energy_above_hull_meV_per_atom": 28, "magnetic_order": "antiferromagnetic", "kind_of_order_is_decided_in_this_method": false}, "notes_on_the_results": {"notes": ["Among the atoms of As, Vzz lies along 4 different directions.", "By Löwdin's projections, As's p orbital along the axis of Vzz holds 0.94 electrons, and the two across it 0.55 each on average. These counts move charge from anions to cations, so they compare only between sites with like neighbours, and to about 0.03 electron. In our tests such counts followed large changes of a gradient, but not always those of about 10%.", "Where the asymmetry is near 1, Vzz's sign and axis say little.", "The remaining notes are on the crystal's structure and ground state.", "The crystal lies 28 meV per atom above another structure of this formula, one from the Materials Project in space group Cm.", "The magnetic order is undecided, since the lowest states are too close to rank with confidence.", "The electrons with a U may settle in several states, and this is the lowest that a search found in this cell."]}, "run_times": {"this_property": ["r²SCAN+U+rVV10 single point with electric field gradients (56 atoms, 56 k-points, spin-polarised): 2.4 min on 16 vCPUs (AMD EPYC).", "r²SCAN+U+rVV10 single point (56 atoms, 56 k-points, spin-polarised): 3.9 min on 16 vCPUs (AMD EPYC).", "Together these used 1.7 vCPU-hours."]}}